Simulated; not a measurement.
{"step": "Si3H8* → SiH3SiH2SiH2* + H*", "covered_by": "CH3*, 6 in the cell, or 4.8 a nm²", "face": "tetragonal WSi₂(112)", "about": "Part of a network of reactions for the thermal atomic layer deposition of WSi2 on itself. The slab was cut from the crystal at rev-vdW-DF2's lattice (a = 3.226, c = 7.858 Å), and is 8.4 Å thick, with its lowest 57% of atoms held and Si outermost. In rev-vdW-DF2 it had the lowest surface energy of 19 endings of 9 low-index faces that aren't polar, each in its smallest cell, at chemical potentials midway between those of the film's equilibria with its two neighbouring solids. In rev-vdW-DF2's tests of this slab with Cl, CO and an adatom, a finer k-mesh than the energies' moved an energy of adsorption by up to 0.005 eV (0.3%), a wider cell (where the site was the same) by 0.04 eV (2.4%), and more held layers by 0.09 eV (5.5%), where the percentages are of those energies' mean size. Its outer atoms shift off their symmetric places, in patterns that lie within 0.02 eV a cell of one another. The film is taken to be this form of the crystal, though it may grow in another, or be amorphous.", "method": "Plane-wave PAW DFT in our DFT code. rev-vdW-DF2 made the structures and vibrations, from starts that learned potentials proposed, and r²SCAN+rVV10, optB88-vdW and RPBE are single points on those structures. optB88-vdW is close kin to rev-vdW-DF2, so their agreement shows little. RPBE has no dispersion, so it binds large fragments too weakly, to the slab and to each other. A star marks what is adsorbed. Energies are electronic, with no zero-point energy unless they say so. PET-MAD ran with D3 dispersion. The slab is W24Si60, with its lowest 48 atoms held, in a cell of 1.24 nm² by 27.5 Å, with a dipole correction. Its k-mesh is 2×2 shifted for structures and 3×3 for energies, which are extrapolated from a Gaussian smearing of 0.2 eV. Each energy had a search for lower electronic states. rev-vdW-DF2's also tested for a magnet, and the other methods have spin only where it found one. In a bond or a structure the slab's atoms are marked (s) and the layer's (l), and z is from the slab's highest atom under the layer alone. Atoms count as bonded within 1.22 times the sum of their covalent radii plus 0.1 Å, and hollows of different stacking aren't told apart. Wavenumbers are with the slab held still, so by the reduced mass the stretch of a bond to one of its atoms is too low, by up to about half where that atom is much the lighter. The layer is held still too, so the stretch of a heavy atom's bond to one of its light atoms can be several times too low. The layer's copies are spectators, and whatever the equation names is added to them. Every structure has that same count, which stay whole on the slab but are arranged anew, and its energy is taken against the layer alone, as its own search arranged it, which needn't be the lowest way. What is added can squeeze the spectators into the rest of a small cell, which can cost more than on a wide face at this coverage. Only a metal atom that is added, bare or in a complex, may bond to spectators, and not if one of its ligands is their like. Any other bond to one counts as another species, and so as another step. Whether such a layer would form, or last at a process's temperature, isn't tested here. Each reactant and product is at its lowest found, in a cell of its own with the whole layer. But Si3H8* was sought by landing the free molecule, so a lower form may lie behind a barrier. A path may pass through such a form, and the values still count from the given one.", "the_layer_alone_in_rev-vdW-DF2": {"copies_by_their_bonds": {"C to 1 Si": 6}}, "search": "The learned potential PET-MAD began 18 scans and 40 guesses with the bonds half made, tried tops in 112 further arrangements of the spectators, and refined the lowest. DFT tried 3 of its lowest paths, and a lower one may exist. Moves between sites, of the spectators too, are taken to be faster than the step.", "known_errors": ["Against 15 barriers of small molecules on Ru, Rh, Ir and NiAl, derived from measurements (three are those of functionals that match molecular beams, one of them RPBE), the mean absolute error was 0.41 eV (46% of the mean size) in rev-vdW-DF2, 0.50 (55%) in r²SCAN+rVV10, 0.35 (39%) in optB88-vdW and 0.16 (18%) in RPBE. On average rev-vdW-DF2 put the 7 from the gas 0.56 eV (77%) too low, the 5 splittings on the surface 0.29 eV (31%) too low and the 3 recombinations 0.28 eV (22%) too high. In rev-vdW-DF2, 29 differences between them of over 0.2 eV (0.87 on average) were 58% off, and 86% had the right sign. So rev-vdW-DF2 missed our pass mark (0.2 eV and 25%, with differences under 50% off and 85% right in sign). RPBE met it. Trends between faces are barely tested. No measured case had a halogen, a precursor or a large ligand, or was on Mo or a silicide.", "That check is of clean faces. Among spectators only two values were checked, water's binding among O on Ru and CO's barrier to burning among O on Rh (with 0.44 of a layer, against the measured 0.5), and the mean absolute error was 0.18 eV (20% of the mean size) in rev-vdW-DF2, 0.33 (37%) in r²SCAN+rVV10, 0.18 (21%) in optB88-vdW and 0.27 (30%) in RPBE. These are too few for a pass.", "A lower arrangement may exist. A fragment that is no step's reactant has seldom had such a start.", "Of 161 random states and tops on covered faces, a search twice as long from another seed found one lower by over 0.1 eV for 29 (18%), by 1.12 eV at most, and only a higher one for 25. It found one for 1 of the 2 that had none.", "In 14 random cases with no spin in the narrower cells, VASP's r²SCAN+rVV10 gave the saddles' heights over their two ends within 0.008 eV of this program's on average (1.0% of their mean size), and 0.04 eV at worst."], "outcome": "The top is a saddle that was converged on DFT's forces, with a negative curvature along its mode. DFT relaxations from its two sides gave the structures before and after it. Those could stop at 0.05 eV/Å, so either may be a shelf and no true minimum.", "top_above_the_reactants_eV": {"covered": {"rev-vdW-DF2": 0.81, "r²SCAN+rVV10": 0.8, "optB88-vdW": 0.89, "RPBE": 1.35, "range": "0.55 eV, 57% of their mean size (0.09 eV without RPBE)"}, "clean": {"rev-vdW-DF2": 0.26, "r²SCAN+rVV10": 0.27, "optB88-vdW": 0.35, "RPBE": 0.42}}, "top_above_the_free_molecule_eV": {"covered": {"rev-vdW-DF2": 0.44, "r²SCAN+rVV10": 0.41, "optB88-vdW": 0.37, "RPBE": 1.64, "range": "1.27 eV, 178% of their mean size (0.07 eV without RPBE)", "signs": "agree"}, "clean": {"rev-vdW-DF2": -0.28, "r²SCAN+rVV10": -0.25, "optB88-vdW": -0.28, "RPBE": 0.7}}, "top_above_the_products_eV": {"covered": {"rev-vdW-DF2": 0.82, "r²SCAN+rVV10": 0.9, "optB88-vdW": 0.73, "RPBE": 0.5, "range": "0.40 eV, 54% of their mean size (0.17 eV without RPBE)"}, "clean": {"rev-vdW-DF2": 1.52, "r²SCAN+rVV10": 1.72, "optB88-vdW": 1.59, "RPBE": 1.65}}, "reaction_energy_eV": {"covered": {"rev-vdW-DF2": -0.01, "r²SCAN+rVV10": -0.1, "optB88-vdW": 0.16, "RPBE": 0.85, "range": "0.95 eV, 339% of their mean size (0.26 eV without RPBE)", "signs": "differ"}, "clean": {"rev-vdW-DF2": -1.26, "r²SCAN+rVV10": -1.45, "optB88-vdW": -1.23, "RPBE": -1.23}}, "rise_of_the_top_from_the_clean_face_eV": {"rev-vdW-DF2": 0.72, "r²SCAN+rVV10": 0.66, "optB88-vdW": 0.66, "RPBE": 0.94, "range": "0.28 eV, 38% of their mean size (0.06 eV without RPBE)", "signs": "agree"}, "rates": {"about": "By transition-state theory, at kT/h over the highest in free energy of the top and the two sides, with no tunnelling, diffusion or count of equivalent paths. Where two fragments meet, a constant is per site, and is to be multiplied by both coverages. The adsorbate's atoms vibrate harmonically on a rigid slab, with imaginary modes and those under 50 cm⁻¹ raised to that, which understates the entropy of what is loosely bound. They leave out the layer's own vibrations and the entropy of its arrangements.", "°C": [200, 300, 400], "forward": {"rev-vdW-DF2_zero_point_change_to_the_top_eV": -0.02, "rev-vdW-DF2_prefactor_over_the_top_at_300_°C_per_s": "3.5e+11", "log10_rate_constant_per_s": {"rev-vdW-DF2": [3.1, 4.6, 5.6], "r²SCAN+rVV10": [3.3, 4.7, 5.7], "optB88-vdW": [2.2, 3.8, 5.0], "RPBE": [-2.6, -0.1, 1.6], "range": [5.9, 4.8, 4.1], "range_without_RPBE": [1.1, 0.9, 0.7]}}, "backward": {"rev-vdW-DF2_zero_point_change_to_the_top_eV": -0.01, "rev-vdW-DF2_prefactor_over_the_top_at_300_°C_per_s": "8.3e+12", "log10_rate_constant_per_s": {"rev-vdW-DF2": [4.2, 5.8, 6.9], "r²SCAN+rVV10": [3.4, 5.1, 6.3], "optB88-vdW": [5.2, 6.6, 7.6], "RPBE": [7.7, 8.6, 9.3], "range": [4.3, 3.5, 3.0], "range_without_RPBE": [1.8, 1.5, 1.3]}}, "from_the_gas": {"about": "Of an ideal gas that is trapped at every collision, and then either leaves or takes this step, on 15 sites a nm². It assumes a free way to where the path begins, which may be a ready hole in the layer, so the real chance may be orders of magnitude lower.", "collisions_per_site_and_s_at_10_Pa": [8400.0, 7600.0, 7000.0], "log10_chance_per_collision_if_the_way_in_is_free": {"rev-vdW-DF2": [-10.5, -9.5, -8.8], "r²SCAN+rVV10": [-10.2, -9.3, -8.6], "optB88-vdW": [-9.8, -9.0, -8.3], "RPBE": [-23.3, -20.1, -17.8], "range": [13.5, 11.1, 9.5], "range_without_RPBE": [0.7, 0.5, 0.5]}}}, "in_rev-vdW-DF2": {"apart": {"Si3H8*": "it lies clear of the slab", "H*": "H to 1 W", "SiH3SiH2SiH2*": "Si to 2 Si and 1 W"}, "along_the_path": {"before": {"eV_against_the_top_on_the_structures_mesh": -0.71, "parting_Si1–H4_Å": 1.5, "bonded": "it lies clear of the slab"}, "top": {"eV_against_the_top_on_the_structures_mesh": 0.0, "parting_Si1–H4_Å": 1.57, "bonded": "H to 1 W"}, "after": {"eV_against_the_top_on_the_structures_mesh": -0.41, "parting_Si1–H4_Å": 2.7, "bonded": "Si to 1 Si and 1 W; H to 1 Si and 1 W"}}, "at_the_top": {"bonds_to_the_slab_Å": {"H4–W(s)": [2.16]}, "own_bonds_Å": {"Si1–H2": 1.49, "Si1–H3": 1.49, "Si1–H4": 1.57, "Si1–Si5": 2.37, "Si5–H6": 1.5, "Si5–H7": 1.5, "Si5–Si8": 2.35, "Si8–H9": 1.49, "Si8–H10": 1.5, "Si8–H11": 1.5}, "bader_charge_e": -0.01, "bader_charges_e": {"Si1": 1.88, "Si5": 1.28, "Si8": 1.94}, "work_function_eV": {"the_layer_alone": 4.12, "with_it": 3.98}, "wavenumbers_cm-1": "14i 32 47 68 97 112 166 169 331 374 420 432 467 483 595 641 670 717 777 804 850 890 895 915 917 1579 2123 2135 2141 2151 2155 2166 2197", "to_the_nearest_spectators_Å": ["H2–H(l) 2.05", "H3–H(l) 2.48", "Si1–C(l) 3.18"], "structure_Å": "Si1 0.00 0.00 2.03; H2 0.04 -1.46 1.76; H3 1.39 0.54 1.94; H4 -0.92 0.67 0.95; Si5 -0.73 0.44 4.24; H6 -1.44 -0.75 4.83; H7 -1.66 1.61 4.29; Si8 1.24 0.87 5.44; H9 0.99 1.09 6.90; H10 1.92 2.08 4.88; H11 2.16 -0.30 5.28; W(s) -0.93 0.63 -1.20; H(l) 0.21 -3.40 2.40; H(l) 3.80 0.08 2.30; C(l) -3.02 -0.98 1.89"}}, "notes": ["In RPBE the reactant lies above the free molecule at this structure, so barriers and rates from that state mean little there."], "run_times": ["a search for a fragment's layers with the learned potential PET-MAD (156 atoms): 7,983 s on 16 vCPUs (AMD EPYC).", "anneals by molecular dynamics, and relaxations with a learned potential, and not DFT (108 atoms): 103 s on one shared H100.", "relaxations with a learned potential, and not DFT (108 atoms): 1 s on one shared H100.", "rev-vdW-DF2 relaxation of a slab in our DFT code, 2 runs (108 atoms): 119 to 276 s each on 16 vCPUs (AMD EPYC, Intel Xeon).", "rev-vdW-DF2 single point on a slab in our DFT code, with a search for lower electronic states, 4 runs (108 to 119 atoms): 53 to 579 s each on 16 vCPUs (AMD EPYC, Intel Xeon).", "a search for a fragment's poses with the learned potential PET-MAD (95 atoms): 637 s on 16 vCPUs (AMD EPYC).", "a search for a step's saddles with the learned potential PET-MAD, 2 runs (95 to 119 atoms): 1,404 to 4,185 s each on 16 vCPUs (AMD EPYC, Intel Xeon).", "a search for a fragment's poses among spectators with the learned potential PET-MAD (119 atoms): 399 s on 16 vCPUs (AMD EPYC).", "rev-vdW-DF2 search for a saddle and its ends in our DFT code, with the learned potential PET-MAD choosing the steps (119 atoms): 1,336 s on 16 vCPUs (Intel Xeon).", "r²SCAN+rVV10 single point on a slab in our DFT code, with a search for lower electronic states, 2 runs (108 to 119 atoms): 257 to 437 s each on 16 vCPUs (Intel Xeon).", "optB88-vdW single point on a slab in our DFT code, with a search for lower electronic states, 2 runs (108 to 119 atoms): 39 to 44 s each on 16 vCPUs (AMD EPYC).", "RPBE single point on a slab in our DFT code, with a search for lower electronic states, 2 runs (108 to 119 atoms): 44 to 55 s each on 16 vCPUs (Intel Xeon).", "rev-vdW-DF2 force constants of an adsorbate by finite differences in our DFT code, 2 runs (119 atoms): 507 to 739 s each on 16 vCPUs (Intel Xeon)."]}